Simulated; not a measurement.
{"formula": "MgZrO3", "space_group": "R3c", "property": "piezoelectric response", "method": {"name": "r²SCAN, from the Berry phases and stresses of strained cells, the Born charges and the vibrations at Γ, at 0 K", "program": "dft", "known_error": "In our tests of r²SCAN on three crystals like wurtzite, d₃₃ was 2 to 20% from the measured one, and a soft crystal's coefficients, or those whose electrons' and atoms' parts largely cancel, can be much further off."}, "notes": ["The coefficients are the independent ones of one domain, in Voigt's notation, with x along a and y in the plane of a and b. e is for a held strain, and d for a free crystal.", "The remaining notes are on the crystal's structure and ground state.", "The gap in r²SCAN is typically 20 to 30% too narrow, by our tests."], "caution": "The crystal's structure or ground state is in some doubt; see the notes after the results.", "structure": {"cell": {"a": 5.288, "c": 14.237}, "sites": [["Mg", "6a", 0, 0, 0], ["Zr", "6a", 0, 0, 0.2119], ["O", "18b", 0.0326, 0.3642, 0.2724]], "relaxed_in": "r²SCAN", "starting_structure": "a calculated one from the Alexandria database"}, "values": {"largest_longitudinal_e_C_per_m2": 0.55, "largest_longitudinal_d_pC_per_N": 4.1, "largest_shear_d_pC_per_N": 9.3, "size_of_hydrostatic_d_pC_per_N": 3.6, "largest_longitudinal_g_mV_m_per_N": 24.5, "largest_thickness_coupling_k2_percent": 0.8, "largest_shear_thickness_coupling_k2_percent": 3.3, "largest_clamped_film_e31f_C_per_m2": 1.01, "largest_harvesting_figure_GPa": 6.2, "e_C_per_m2": {"e15": 0.68, "e22": 0.4, "e31": -0.61, "e33": -0.55}, "d_pC_per_N": {"d15": 7.7, "d22": 2.6, "d31": -1.1, "d33": -1.4}, "elastic_constants_GPa": {"C11": 300, "C12": 126, "C13": 93.4, "C33": 244, "C44": 91.9, "C14": 6.1}}, "ground_state": {"method": "r²SCAN", "program": "dft", "energy_above_hull_meV_per_atom": 48, "magnetic_order": "none"}, "notes_on_the_results": {"notes": ["The longitudinal e is largest in size along c, at −0.55 C/m². Of that, +0.40 comes from the electrons with the atoms held, and −0.95 from the atoms' shifts, to which the vibration at 248 cm⁻¹ (47% O, 42% Zr and 12% Mg, by kinetic energy) gives −1.60.", "A plate's most nearly longitudinal thickness vibration has a coupling k² of up to 0.8%, with the plate's normal along c. Along it, the static permittivity with the cell held is 18.6, and the stiffness against stretching is 244 GPa. A shear thickness vibration's k² is up to 3.3%, with the normal along (x, y, z) = (0.00, −0.99, 0.12). Its motion is along (x, y, z) = (0.00, 0.13, 0.99), with an e of 0.70 C/m² in size and a stiffness at zero field of 90.4 GPa. The static permittivity along that normal is 18.1.", "In a film that its substrate holds in the plane, the transverse coefficient e₃₁,f, which is the charge on its faces for a stretch in the plane, is up to 1.01 C/m² in size, with the film's normal along (x, y, z) = (0.75, 0.00, 0.67). With that normal, e₃₁,f is −1.01 C/m² for a stretch along (x, y, z) = (−0.62, −0.36, 0.70), against −0.38 for one across that. Of the −1.01, +0.13 comes from the electrons with the atoms held, and −1.14 from the atoms' shifts. The harvesting figure e₃₁,f²/ε is up to 6.2 GPa, with the normal along (x, y, z) = (0.75, 0.00, 0.67), where the film's relative permittivity is 18.4.", "In size, the largest longitudinal d is 4.1 pC/N, along (x, y, z) = (0.00, 0.92, 0.39). The largest voltage coefficient g of a plate with electrodes on its faces, which is d over the free crystal's permittivity, both along its normal, is 24.5 mV m/N, along (x, y, z) = (0.00, 0.92, 0.40). The largest shear coefficient of any cut is 9.3 pC/N in size, with the field along a, and the shear in a plane that contains the field. The hydrostatic coefficient, which is the polarisation that an equal pressure on all sides gives, is 3.6 pC/N in size. For a field along the polar axis, in whichever sense gives the larger result, the least of the three principal strain coefficients is 1.1 pC/N, so the crystal swells in every direction.", "The remaining notes are on the crystal's structure and ground state.", "Learned potentials relaxed some other structures of this formula and put them higher, and DFT didn't calculate them, so one may still be lower."]}, "run_times": {"this_property": ["r²SCAN DFPT Γ-point phonons, permittivity and Born charges with their ground state (10 atoms, 108 k-points, further k-points of its own for the field's response): 23 s on 4 vCPUs (AMD EPYC 9R45).", "r²SCAN single point with Berry-phase polarisation, 5 runs (10 atoms, 5×5×5 k-mesh): 14 to 23 s each on 4 vCPUs, summing to 88 s.", "Together these used 7.4 vCPU-minutes."]}}